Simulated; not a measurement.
{"formula": "CoSe2", "space_group": "Pa-3", "property": "a calculation that gave no result", "of": "relaxed structure and ground state", "method": {"name": "r²SCAN0", "program": "dft", "in_general": "The crystal is relaxed with density functional theory in a plane-wave PAW code, using r²SCAN0, a hybrid of r²SCAN with a quarter of exact exchange, with spin. DFT starts from a learned potential's guess (PET-MAD or PET-OMat) where that lies near the starting structure, and from the starting structure too where the guess goes far. A few collinear magnetic orders are tried wherever a moment survives, and the relaxation keeps the starting symmetry unless such an order lowers it. All this is at 0 K, for perfectly ordered crystals, without zero-point energy, spin–orbit coupling, a Hubbard U or long-range dispersion forces. Here r²SCAN relaxes each crystal first and searches its magnetic orders. r²SCAN0 then relaxes it again on a coarser k-mesh, and its energy is corrected to the usual mesh by the change that r²SCAN shows between the two. In HSE06, where we tested it, that leaves an error of about 2 meV per atom in an insulator, and up to 20 in a metal. Where both functionals give a crystal no moments and a gap of over 0.15 eV, and r²SCAN shows that the coarser mesh displaces its structure, that is corrected in the same way."}, "notes": ["Its times may leave out other runs that it had begun."], "structure": {"relaxed_in": null, "starting_structure": "a measured one from the Crystallography Open Database", "before_relaxation": {"space_group": "Pa-3", "cell": {"a": 5.859}, "sites": [["Co", "4a", 0, 0, 0], ["Se", "8c", 0.3795, 0.3795, 0.3795]]}}, "notes_on_the_results": {"notes": ["The electrons lost their state as the crystal relaxed in r²SCAN0."]}, "run_times": {"this_calculation": ["r²SCAN single point, 6 runs (12 atoms): from 8 s (250 k-points, light settings) to 27 s (432 k-points, spin-polarised) on 4 vCPUs (AMD EPYC), summing to 92 s.", "r²SCAN single point, 12 runs (spin-polarised): from 14 s (12 atoms, 250 k-points, light settings) to 62 s (24 atoms, 216 k-points) on 16 vCPUs (AMD EPYC), summing to 5.5 min.", "r²SCAN relaxation, 5 runs (spin-polarised): from 14 s (12 atoms, 250 k-points, 6 steps) to 1.9 min (24 atoms, 216 k-points, 6 steps) on 16 vCPUs (AMD EPYC), summing to 4.9 min.", "r²SCAN+U single point, 8 runs (12 atoms): from 6 s (32 k-points, spin-polarised, light settings) to 24 s (432 k-points, spin-polarised) on 4 vCPUs, summing to 92 s.", "r²SCAN+U single point, 6 runs (spin-polarised): from 11 s (12 atoms, 250 k-points, light settings) to 41 s (24 atoms, 128 k-points, light settings) on 16 vCPUs, summing to 2.9 min.", "r²SCAN+U search for the lowest filling of the orbitals, 2 runs (12 atoms, 3×3×3 k-mesh, spin-polarised, light settings): 7 to 15 s each on 4 vCPUs (AMD EPYC).", "r²SCAN0 single point, 5 runs (12 atoms, 54 k-points, spin-polarised): 2.2 to 9.7 min each on 16 vCPUs, summing to 21 min.", "PBEsol+U single point, 6 runs (12 atoms, 3×3×3 k-mesh, spin-polarised): 5 to 9 s each on 4 vCPUs (AMD EPYC), summing to 40 s.", "PBEsol+U search for the lowest filling of the orbitals, 2 runs (12 atoms, 3×3×3 k-mesh, spin-polarised, light settings): 8 s to 2.3 min each on 4 vCPUs (AMD EPYC).", "PBEsol+U single point, 4 runs (12 atoms, 3×3×3 k-mesh, spin-polarised): 13 to 69 s each on 4 vCPUs (AMD EPYC), summing to 1.9 min.", "r²SCAN0 single point (12 atoms, 54 k-points, spin-polarised): 89 s on 16 vCPUs (AMD EPYC).", "r²SCAN0 relaxation (12 atoms, 54 k-points, spin-polarised, 5 steps): 8.7 min on 16 vCPUs (AMD EPYC).", "Together these used 13 vCPU-hours."]}}